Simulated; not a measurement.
{"formula": "C30H28F4N12O6", "space_group": "P-1", "property": "Bader charges", "method": {"name": "r²SCAN+rVV10, with Bader's analysis of the density", "program": "our DFT code", "known_error": "In our tests on over 100 crystals, our DFT code's and VASP's mean charges of an element differed by 0.01 e in the median, and by about 0.3 e at most, in perchlorates, where our DFT code's match a calculation with all the electrons."}, "notes": ["Sites are numbered by element in the order of the structure's list, and are given only where an element's atoms differ by 0.05 e or more.", "A Bader charge is not an oxidation state: in a salt it's usually smaller, and in an alloy it also counts how the atoms share the space.", "Our own script averages the atoms' charges, and gives any maximum of the density on a bond between two like atoms of a non-metal or metalloid to those atoms.", "The remaining notes are on the crystal's structure and ground state.", "In a crystal of molecules, the gap in r²SCAN+rVV10 was typically 35 to 45% narrower than by G₀W₀ in our tests."], "values": {"mean_charges_e": {"C": 0.55, "H": 0.19, "O": -1.22, "N": -0.98, "F": -0.69}, "charges_of_unlike_sites_e": {"C1": 1.09, "C2": 0.01, "C3": -0.04, "C4": 0.35, "C5": 0.48, "C6": 1.05, "C7": 0.01, "C8": 0.61, "C9": 0.06, "C10": 0.5, "C11": 1.69, "C12": 1.05, "C13": 1.07, "C14": 0.36, "C15": -0.02, "H1": 0.1, "H2": 0.08, "H3": 0.11, "H4": 0.16, "H5": 0.65, "H6": 0.11, "H7": 0.62, "H8": 0.14, "H9": 0.1, "H10": 0.1, "H11": 0.09, "H12": 0.09, "H13": 0.19, "H14": 0.1, "O1": -1.22, "O2": -1.19, "O3": -1.25, "N1": -1.29, "N2": -0.9, "N3": -0.74, "N4": -1.3, "N5": -0.73, "N6": -0.9}, "mean_basin_volumes_Å3": {"C": 8.8, "H": 5.4, "O": 17.3, "N": 13.2, "F": 15.6}}, "structure": {"cell": {"a": 8.339, "b": 9.754, "c": 10.403, "alpha": 76.1, "beta": 86.17, "gamma": 75.84}, "sites": [["C", "2i", 0.0068, 0.1316, 0.1236], ["C", "2i", 0.0429, 0.6502, 0.6298], ["C", "2i", 0.0804, 0.5467, 0.7482], ["C", "2i", 0.1187, 0.193, 0.8932], ["C", "2i", 0.1226, 0.6184, 0.5161], ["C", "2i", 0.1916, 0.9429, 0.197], ["C", "2i", 0.1942, 0.4135, 0.755], ["C", "2i", 0.2258, 0.303, 0.8876], ["C", "2i", 0.2374, 0.4896, 0.5164], ["C", "2i", 0.2679, 0.3891, 0.636], ["C", "2i", 0.3033, 0.9776, 0.6008], ["C", "2i", 0.3303, 0.5458, 0.1552], ["C", "2i", 0.4022, 0.6817, 0.9833], ["C", "2i", 0.4072, 0.2174, 0.9109], ["C", "2i", 0.4207, 0.005, 0.4896], ["H", "2i", 0.0449, 0.2465, 0.3751], ["H", "2i", -0.0074, 0.2531, 0.866], ["H", "2i", 0.0194, 0.5692, 0.8387], ["H", "2i", 0.0987, 0.7771, 0.8894], ["H", "2i", 0.0703, 0.9887, 0.6359], ["H", "2i", 0.1667, 0.122, 0.8258], ["H", "2i", 0.217, 0.4563, 0.9838], ["H", "2i", 0.2617, 0.8472, 0.2631], ["H", "2i", 0.2692, 0.4688, 0.2189], ["H", "2i", 0.3024, 0.4673, 0.4276], ["H", "2i", 0.3729, 0.035, 0.3897], ["H", "2i", 0.4149, 0.1436, 0.0083], ["H", "2i", 0.4143, 0.7455, 0.8842], ["H", "2i", 0.4499, 0.153, 0.8379], ["O", "2i", 0.151, 0.0029, 0.558], ["O", "2i", 0.1708, 0.3701, 0.9933], ["O", "2i", 0.3432, 0.9375, 0.7174], ["N", "2i", 0.0525, 0.0313, 0.2338], ["N", "2i", 0.1125, 0.1035, 0.0255], ["N", "2i", 0.2327, 0.9825, 0.0712], ["N", "2i", 0.305, 0.5899, 0.0225], ["N", "2i", 0.4354, 0.6044, 0.1998], ["N", "2i", 0.4808, 0.6909, 0.0878], ["F", "2i", 0.0861, 0.7151, 0.3994], ["F", "2i", 0.3747, 0.2614, 0.6331]], "relaxed_in": "r²SCAN+rVV10", "starting_structure": "a measured one from the Crystallography Open Database"}, "ground_state": {"method": "r²SCAN+rVV10", "program": "our DFT code", "energy_above_hull_meV_per_atom": 298, "magnetic_order": "none"}, "notes_on_the_results": {"notes": ["The basins leave out 7% of the cell, where the density is under 0.001 electrons per bohr³."]}, "run_times": {"this_property": ["Our DFT code, r²SCAN+rVV10 single point with Bader charges (80 atoms, 60 k-points): 72 s on 16 vCPUs (Intel Xeon)."]}}